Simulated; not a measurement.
{"formula": "NbMo2Cr", "space_group": "F-43m", "property": "plasma frequency and Fermi velocity", "method": {"name": "r²SCAN", "program": "The DFT code and BoltzTraP2 26.3.1", "known_error": "In our tests on 28 metals, its plasma frequencies missed the measured ones by 13% in the median and were mostly too high, most of all in the magnets Fe and FeSn, at 1.7 and 2.6 times the measured."}, "notes": ["BoltzTraP2 interpolated the bands from 120 irreducible k-points. The sums over the Fermi surface are at 300 K, without spin–orbit coupling. The plasma frequency is Drude's, unscreened. All electrons are taken to have one mean free path λ, which isn't calculated. Correlations that make electrons heavier are left out.", "These are the figures of the magnetic order that is given, and can change much with that order.", "The remaining notes are on the crystal's structure and ground state.", "r²SCAN puts the magnetic metals Cr, Fe and Co too low in energy beside many of their compounds, so one that has been made can seem unstable, most of all where that element is among its competing phases.", "r²SCAN can give a metal moments that are too large, or that the real one lacks, and can choose the wrong order."], "structure": {"cell": {"a": 6.249}, "sites": [["Nb", "4a", 0, 0, 0], ["Mo", "4b", 0.5, 0.5, 0.5], ["Mo", "4c", 0.25, 0.25, 0.25], ["Cr", "4d", 0.75, 0.75, 0.75]], "relaxed_in": "r²SCAN", "starting_structure": "a calculated one from the Open Quantum Materials Database"}, "values": {"plasma_frequency_eV": 5.7, "rms_fermi_velocity_1e5_m_per_s": 6.62, "resistivity_times_mean_free_path_1e-16_ohm_m2": 10.8, "spin_polarisation_of_current_percent": -59}, "ground_state": {"method": "r²SCAN", "program": "dft", "energy_above_hull_meV_per_atom": 148, "magnetic_order": "ferromagnetic"}, "notes_on_the_results": {"notes": ["The mean plasma frequency is 2.57 eV for the majority spin and 5.09 eV for the minority spin, which add in squares. In these sums the two spins have 0.15 and 0.28 states per eV and atom, with root-mean-square velocities of 4.99 and 7.36 × 10⁵ m/s. With one relaxation time, the current's spin polarisation is 59%, in favour of the minority spin."]}, "run_times": {"this_property": ["r²SCAN single point with band energies, 2 runs (4 atoms, 16×16×16 k-mesh, spin-polarised): 16 s (bands at 56 k-points) and 19 s (bands at 120 k-points) on 4 vCPUs (AMD EPYC).", "r²SCAN single point with band energies (4 atoms, 16×16×16 k-mesh, bands at 320 k-points, spin-polarised): 13 s on 16 vCPUs (AMD EPYC).", "BoltzTraP2, band interpolation and Boltzmann transport, 2 runs (4 atoms, 9 bands): 19 s (56 irreducible k-points) and 21 s (120 irreducible k-points) on 4 vCPUs (Intel Xeon).", "Together these used 8.5 vCPU-minutes."]}}